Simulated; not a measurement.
{"material": "NiAl(110) on MoSi-ended Mo₃Si(001) (A15 structure)", "family": "metal films on silicides and a germanide", "design": {"metal": "NiAl(110)", "substrate": "Mo3Si(001):MoSi"}, "interface": "NiAl(110) on MoSi-ended Mo₃Si(001) (A15 structure)", "metal_structure": "caesium chloride", "model": "A clean film on a clean face, at 0 K. It is strained to a common cell with at least six of its atoms to a layer, and never to a smaller one or a multiple of that, even where the two lattices match, so it usually meets the face at many different sites. The work of adhesion is the work to part them, or twice the metal's surface energy if that is less. The contact angle follows from it by the Young–Dupré equation.", "method": "r²SCAN+rVV10 with PAW at 450 eV, in the DFT code. The learned potential PET-MAD searched for the face's reconstruction and the film's placing, and DFT relaxed the lowest that it found, with the ceramic's lower half held and the film's outer layers rigid. There is no dipole correction. Each material's crystal and surface energy, and an insulator's band edges, were calculated once beforehand, and aren't among this design's timed runs.", "check_against_measurements": {"summary": "No measurement of wetting was found for these crystals, so the values are unchecked. On insulating oxides and halides, the same method's changes were 0.73 J/m² off, against 0.84 for predicting none.", "properties": {}}, "warnings": ["This face's ending names its highest atoms, or an ionic crystal's highest cation, which needn't make up its whole outer plane.", "The film is perfectly ordered, and none of its elements is let gather at a face. Its contact angle is only formal."], "work_of_adhesion_J_per_m2": 3.51, "work_to_part_J_per_m2": 3.51, "work_to_part_before_sides_relax_J_per_m2": 3.87, "work_to_part_by_PET_MAD_J_per_m2": 3.03, "given_back_as_sides_relax_J_per_m2": {"film": 0.25, "ceramic": 0.1}, "contact_angle_degrees": 41, "metal_surface_energy_J_per_m2": 2.0, "ceramic_surface_energy_mean_of_both_faces_J_per_m2": 3.13, "first_layer_above_highest_ceramic_atom_angstrom": 2.0, "first_layer_to_nearest_ceramic_atom": {"Al–Mo": {"least_angstrom": 2.63, "mean_angstrom": 2.67, "film_atoms": 6, "film_atoms_near_the_least": 6, "near_means_within_angstrom": 0.35}, "Al–Si": {"least_angstrom": 2.6, "mean_angstrom": 2.81, "film_atoms": 6, "film_atoms_near_the_least": 4, "near_means_within_angstrom": 0.35}, "Ni–Mo": {"least_angstrom": 2.58, "mean_angstrom": 2.64, "film_atoms": 6, "film_atoms_near_the_least": 6, "near_means_within_angstrom": 0.35}, "Ni–Si": {"least_angstrom": 2.39, "mean_angstrom": 2.79, "film_atoms": 6, "film_atoms_near_the_least": 4, "near_means_within_angstrom": 0.35}}, "in_the_top_angstrom_of_a_cell_of_the_bare_face": "1 Si and 2 Mo", "area_angstrom2": 71.3, "film_principal_strains": [0.0446, -0.0151], "angle_as_laid_between_film_shortest_in_plane_bond_and_face_shortest_repeat_degrees": 0.0, "k_mesh": [5, 2, 1], "crystals": ["Mo₃Si is indexed in Pm-3n, with a = 4.874 Å, as DFT relaxed it. It started from the Crystallography Open Database's entry 1539541, which PET-MAD relaxed first.", "NiAl is indexed in Pm-3m, with a = 2.857 Å, as DFT relaxed it. It started from the Crystallography Open Database's entry 9008802, which PET-MAD relaxed first."], "structure_relaxed_by_PET_MAD": {"cell_angstrom": [[4.874, 0.0, 0.0], [0.0, 14.622, 0.0], [0.0, 0.0, 27.471]], "elements": ["Mo", "Mo", "Mo", "Mo", "Mo", "Mo", "Si", "Si", "Si", "Mo", "Mo", "Mo", "Mo", "Mo", "Mo", "Mo", "Mo", "Mo", "Si", "Si", "Si", "Mo", "Mo", "Mo", "Mo", "Mo", "Mo", "Mo", "Mo", "Mo", "Si", "Si", "Si", "Mo", "Mo", "Mo", "Mo", "Mo", "Mo", "Mo", "Mo", "Mo", "Si", "Si", "Si", "Mo", "Mo", "Mo", "Al", "Al", "Al", "Al", "Al", "Al", "Ni", "Ni", "Ni", "Ni", "Ni", "Ni", "Al", "Al", "Al", "Al", "Al", "Al", "Ni", "Ni", "Ni", "Ni", "Ni", "Ni", "Al", "Al", "Al", "Al", "Al", "Al", "Ni", "Ni", "Ni", "Ni", "Ni", "Ni", "Al", "Al", "Al", "Al", "Al", "Al", "Ni", "Ni", "Ni", "Ni", "Ni", "Ni"], "positions_angstrom": [[1.212, 0.043, 13.735], [1.367, 4.805, 13.747], [1.097, 9.784, 13.791], [3.662, 14.58, 13.734], [3.782, 4.829, 13.79], [3.511, 9.814, 13.745], [2.361, 12.236, 13.809], [2.509, 2.385, 13.807], [2.439, 7.31, 13.947], [4.827, 12.189, 12.825], [4.921, 2.435, 12.82], [4.876, 7.311, 12.861], [2.401, 10.96, 11.424], [2.45, 1.217, 11.415], [2.465, 6.097, 11.452], [2.424, 13.402, 11.415], [2.474, 3.66, 11.422], [2.411, 8.524, 11.451], [4.874, -0.0, 11.406], [4.908, 4.878, 11.437], [4.843, 9.745, 11.437], [-0.015, 12.182, 10.329], [0.017, 2.439, 10.327], [0.002, 7.31, 10.358], [1.218, 0.0, 9.016], [1.218, 4.874, 9.016], [1.218, 9.748, 9.016], [3.656, 0.0, 9.016], [3.656, 4.874, 9.016], [3.656, 9.748, 9.016], [2.437, 12.185, 9.016], [2.437, 2.437, 9.016], [2.437, 7.311, 9.016], [4.874, 12.185, 7.788], [4.874, 2.437, 7.788], [4.874, 7.311, 7.788], [2.437, 10.961, 6.641], [2.437, 1.213, 6.641], [2.437, 6.087, 6.641], [2.437, 13.409, 6.641], [2.437, 3.661, 6.641], [2.437, 8.535, 6.641], [4.874, 14.622, 6.46], [4.874, 4.874, 6.46], [4.874, 9.748, 6.46], [0.002, 12.185, 5.5], [0.002, 2.436, 5.5], [0.002, 7.31, 5.5], [4.194, 8.485, 15.917], [5.567, 6.138, 15.917], [7.262, 10.887, 16.033], [4.352, 15.958, 15.866], [5.42, 13.294, 15.876], [7.372, 18.351, 16.033], [6.648, 8.469, 15.969], [3.114, 6.15, 15.964], [4.813, 10.883, 15.995], [6.806, 15.88, 15.914], [2.969, 13.344, 15.914], [4.948, 18.373, 16.003], [5.696, 9.736, 17.969], [7.32, 7.309, 17.992], [3.991, 12.18, 17.937], [5.776, 17.06, 17.935], [7.322, 14.618, 17.949], [4.065, 19.509, 17.971], [4.883, 7.31, 17.931], [6.493, 19.534, 17.993], [3.27, 9.704, 17.993], [4.885, 14.621, 17.968], [6.413, 12.209, 17.898], [3.354, 17.027, 17.895], [4.072, 8.528, 19.95], [5.697, 6.091, 19.95], [7.321, 10.965, 19.95], [4.072, 15.839, 19.95], [5.697, 13.402, 19.95], [7.321, 18.276, 19.95], [6.509, 8.528, 19.95], [3.26, 6.091, 19.95], [4.884, 10.965, 19.95], [6.509, 15.839, 19.95], [3.26, 13.402, 19.95], [4.884, 18.276, 19.95], [5.697, 9.746, 21.971], [7.321, 7.309, 21.971], [4.072, 12.183, 21.971], [5.697, 17.057, 21.971], [7.321, 14.62, 21.971], [4.072, 19.494, 21.971], [4.884, 7.309, 21.971], [6.509, 19.494, 21.971], [3.26, 9.746, 21.971], [4.884, 14.62, 21.971], [6.509, 12.183, 21.971], [3.26, 17.057, 21.971]]}, "structure_relaxed_by_DFT": {"cell_angstrom": [[4.874, 0.0, 0.0], [0.0, 14.622, 0.0], [0.0, 0.0, 27.471]], "elements": ["Mo", "Mo", "Mo", "Mo", "Mo", "Mo", "Si", "Si", "Si", "Mo", "Mo", "Mo", "Mo", "Mo", "Mo", "Mo", "Mo", "Mo", "Si", "Si", "Si", "Mo", "Mo", "Mo", "Mo", "Mo", "Mo", "Mo", "Mo", "Mo", "Si", "Si", "Si", "Mo", "Mo", "Mo", "Mo", "Mo", "Mo", "Mo", "Mo", "Mo", "Si", "Si", "Si", "Mo", "Mo", "Mo", "Al", "Al", "Al", "Al", "Al", "Al", "Ni", "Ni", "Ni", "Ni", "Ni", "Ni", "Al", "Al", "Al", "Al", "Al", "Al", "Ni", "Ni", "Ni", "Ni", "Ni", "Ni", "Al", "Al", "Al", "Al", "Al", "Al", "Ni", "Ni", "Ni", "Ni", "Ni", "Ni", "Al", "Al", "Al", "Al", "Al", "Al", "Ni", "Ni", "Ni", "Ni", "Ni", "Ni"], "positions_angstrom": [[1.213, 0.032, 13.716], [1.399, 4.793, 13.733], [1.055, 9.815, 13.763], [3.664, 14.586, 13.716], [3.825, 4.803, 13.763], [3.481, 9.824, 13.733], [2.349, 12.246, 13.78], [2.527, 2.371, 13.78], [2.439, 7.31, 13.916], [4.804, 12.189, 12.793], [4.947, 2.43, 12.793], [4.876, 7.309, 12.87], [2.389, 10.964, 11.409], [2.458, 1.22, 11.4], [2.47, 6.101, 11.446], [2.418, 13.4, 11.4], [2.486, 3.656, 11.409], [2.407, 8.519, 11.447], [4.875, -0.001, 11.384], [4.917, 4.877, 11.412], [4.834, 9.743, 11.413], [-0.023, 12.185, 10.324], [0.023, 2.436, 10.324], [0.0, 7.311, 10.366], [1.218, 0.0, 9.016], [1.218, 4.874, 9.016], [1.218, 9.748, 9.016], [3.656, 0.0, 9.016], [3.656, 4.874, 9.016], [3.656, 9.748, 9.016], [2.437, 12.185, 9.016], [2.437, 2.437, 9.016], [2.437, 7.311, 9.016], [4.874, 12.185, 7.788], [4.874, 2.437, 7.788], [4.874, 7.311, 7.788], [2.437, 10.961, 6.641], [2.437, 1.213, 6.641], [2.437, 6.087, 6.641], [2.437, 13.409, 6.641], [2.437, 3.661, 6.641], [2.437, 8.535, 6.641], [4.874, 14.622, 6.46], [4.874, 4.874, 6.46], [4.874, 9.748, 6.46], [0.002, 12.185, 5.5], [0.002, 2.436, 5.5], [0.002, 7.31, 5.5], [4.192, 8.477, 15.878], [5.57, 6.143, 15.878], [7.248, 10.899, 16.004], [4.37, 15.961, 15.844], [5.384, 13.28, 15.844], [7.382, 18.341, 16.005], [6.656, 8.468, 15.903], [3.106, 6.15, 15.903], [4.807, 10.853, 15.995], [6.83, 15.898, 15.855], [2.924, 13.342, 15.854], [4.948, 18.39, 15.994], [5.701, 9.727, 17.923], [7.318, 7.31, 17.926], [3.967, 12.182, 17.883], [5.792, 17.061, 17.882], [7.318, 14.621, 17.886], [4.06, 19.515, 17.923], [4.881, 7.31, 17.894], [6.49, 19.55, 17.939], [3.27, 9.691, 17.939], [4.881, 14.622, 17.915], [6.388, 12.227, 17.853], [3.371, 17.014, 17.854], [4.069, 8.529, 19.889], [5.694, 6.092, 19.889], [7.319, 10.966, 19.889], [4.069, 15.84, 19.889], [5.694, 13.403, 19.889], [7.319, 18.277, 19.889], [6.506, 8.529, 19.889], [3.257, 6.092, 19.889], [4.882, 10.966, 19.889], [6.506, 15.84, 19.889], [3.257, 13.403, 19.889], [4.882, 18.277, 19.889], [5.694, 9.748, 21.91], [7.319, 7.311, 21.91], [4.069, 12.185, 21.91], [5.694, 17.059, 21.91], [7.319, 14.622, 21.91], [4.069, 19.496, 21.91], [4.882, 7.311, 21.91], [6.506, 19.496, 21.91], [3.257, 9.748, 21.91], [4.882, 14.622, 21.91], [6.506, 12.185, 21.91], [3.257, 17.059, 21.91]]}, "run_times": ["search of a film's placings with PET-MAD (96 atoms): 78 s on 16 vCPUs (AMD EPYC).", "r²SCAN+rVV10 relaxation of a slab, 5 runs (48 to 96 atoms): 80 to 371 s each on 16 vCPUs (AMD EPYC, Intel Xeon)."]}